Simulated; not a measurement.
{"formula": "MoS2", "space_group": "P6_3/mmc", "property": "point defect", "of": {"defect": "Sc on Mo's site"}, "method": {"name": "r²SCAN+rVV10 supercell at one k-point, searched from several starting structures in PBEsol, corrected for its size, and set against HSE06's band edges, with the energies of the states that are stable or nearly so from a larger supercell of 114 atoms", "program": "VASP 6.6.1, with our DFT code for the band edges and the permittivity, and pydefect 0.10.1 for the correction", "known_error": "This sort of defect wasn't checked systematically, but donors' levels deeper than 0.1 eV were 0.4 eV from measured ones on average, and anion vacancies' 0.6 eV; formation energies were 0.5 eV off for Schottky and Frenkel pairs, nearly all in halides, and a like calculation of neutral oxygen vacancies was 0.8 eV off; those tests had no larger supercell. This method failed a later check on 3d metals on a host atom's site, though it would have passed without the cases in Ge. It missed 8 of 35 measured levels, and we allowed at most a fifth. With each missed one put at a band edge, it was off by 19% of the gap on average, and a guess of mid-gap by 23%. That leaves out 10 more, which it hadn't been run for. Of the 19 in hosts other than Ge it missed 1, and was off by 10%, against that guess's 24%."}, "notes": ["Charges from +1 to −2 were calculated, in a supercell of 54 atoms whose images lie 9.5 Å apart. There, at one mean-value k-point, away from Γ, VASP relaxed 15 defect structures with PBEsol, and then, with r²SCAN+rVV10, the best at each charge that the defect held. A relaxation stops, often at its first step in the second functional, once it is predicted to gain under 4 meV more in the first or 8 meV in the second, and that gain is counted. One that runs out of steps may have up to 50 meV left. The size correction (after Kumagai and Oba) uses a static permittivity of 5.8 to 14.8 by axis.", "Where Sc has a partly filled d or f shell, its levels are less sure, since r²SCAN misplaces such a shell."], "caution": "Some of these results are doubtful; see the notes after them.", "values": {"host_band_gap_eV": 1.47, "stable_charges": [0, -1, -2], "further_charges_may_be_stable": true, "transition_levels": [{"charges": "0/-1", "above_valence_band_eV": 0.17, "below_conduction_band_eV": 1.3}, {"charges": "-1/-2", "above_valence_band_eV": 0.93, "below_conduction_band_eV": 0.55}], "formation_energy_with_fermi_level_at_valence_band_top_eV": {"+1": 3.31, "0": 2.8, "-1": 2.97, "-2": 3.9}, "formation_energy_with_fermi_level_in_mid_gap_eV": 2.23, "growth_for_these_energies": {"favours_the_defect": "most", "chemical_potentials_from_elements_at_0_K_eV": {"Sc": -5.54, "Mo": -2.97}, "in_equilibrium_with": ["elemental S", "solid Sc₂S₃ from the Materials Project"]}, "unpaired_electrons": {"0": 1, "-1": 0, "-2": 1}, "capture_of_a_carrier": {"charge_before": 0, "captures": "electron", "zero_phonon_line_eV": 1.3, "relaxation_energy_eV": 0.02, "mean_phonon_energy_meV": null, "huang_rhys_factor": null, "classical_barrier_to_nonradiative_capture_eV": null, "emission_peak_if_radiative_eV": 1.29, "emission_width_at_300_K_eV": 0.07}}, "structure": {"cell": {"a": 3.173, "c": 12.435}, "sites": [["Mo", "2c", "1/3", "2/3", 0.25], ["S", "4f", "1/3", "2/3", 0.6249]], "relaxed_in": "r²SCAN+rVV10", "starting_structure": "a measured one from the Crystallography Open Database"}, "ground_state": {"method": "r²SCAN+rVV10", "program": "our DFT code", "energy_above_hull_meV_per_atom": 0, "magnetic_order": "none"}, "notes_on_the_results": {"notes": ["Aligned by the mean electrostatic potential, HSE06's valence-band top lies 0.28 eV below r²SCAN+rVV10's, and its conduction-band bottom 0.18 eV above r²SCAN+rVV10's, whose gap is 1.02 eV with the supercell's settings. Unless it is said below, a deep level stays put while those edges move, so its depth changes by that edge's shift.", "With r²SCAN+rVV10, VASP also relaxed the states that are stable or nearly so in a larger supercell, of 114 atoms whose images lie 13.8 Å apart, and corrected them likewise. That changed their energies by −0.13 eV at 0, −0.22 eV at −1 and −0.22 eV at −2. The results include those changes, while the structures, the relaxation that follows a capture and any other state's energy are the first cell's. Counting from the valence-band top, the first cell alone gave (0/−1) at 0.26 eV; (−1/−2) at 0.93 eV. A still larger cell might move the formation energy by up to as much again, either way.", "At a charge of −1, it has 6 S at 2.47 to 2.50 Å, where Mo had 6 S at 2.40 Å. At a charge of 0, with one unpaired electron and 67% of the atoms' spin on four Mo, it has 6 S at 2.49 Å, where Mo had 6 S at 2.40 Å. At a charge of −2, with one unpaired electron and 79% of the atoms' spin on six Mo and one Sc, it has 6 S at 2.49 Å, where Mo had 6 S at 2.40 Å.", "At a charge of 0 the defect can capture an electron from the conduction-band bottom, which frees 1.30 eV. The atoms then move, by 0.5 amu^½ Å in mass-weighted distance, and give 0.02 eV to phonons, so the emission peaks at 1.29 eV. They relax too little within the cell for the phonons' energy to be told from noise, but by a classical estimate the band is 0.07 eV wide at half its height at 300 K. As it came, that energy is 37 meV, for a Huang–Rhys factor of 0.4, which is only for information. The two states' parabolas cross 25.1 eV up, which is the classical barrier to capture without light. Any error in HSE06's gap passes into these energies. With so little relaxation the barrier can't be told from noise either. In our tests in GaN, this method's emission peaks were 0.15 to 0.9 eV too low.", "At a charge of +1, where it isn't stable, the last carriers may be the band's own, which only so small a cell holds near the defect. No charge more negative than −2 was calculated, though it may reach one, so a level may be missing, and the formation energy too high. This Sc has three valence electrons fewer than the Mo that it replaces, so the defect could take electrons as far as a charge of −3, and may well have further acceptor levels. Only the nearest neighbours are listed, so longer bonds may be left out.", "The functionals r²SCAN+rVV10, HSE06 and DD-RSH-CAM agree that this defect can turn negative (an acceptor level), and that it is stable at a charge of 0, −1 and −2. A level counts here however deep it is, and needn't dope the crystal. Further charges may be stable in each. Of the levels that can be compared, (0/−1) differs most: r²SCAN+rVV10, HSE06 and DD-RSH-CAM put it 12%, 8% and 8% of the way up their gaps, and differ by 4% of the gap. These results aren't independent: each hybrid starts from r²SCAN+rVV10's structures and spins and tries no other charge, and r²SCAN+rVV10 takes HSE06's band edges.", "Across a series of dopants on Mo's site in this crystal, r²SCAN+rVV10, HSE06 and DD-RSH-CAM agree on the trend of the levels that all three give as values. Among 20 dopants, 224 pairs of those levels have the same charges and lie at least 5% of the gap apart in some functional, and all three put 224 of these pairs in the same order. That leaves out any level that one of them doesn't settle, on which they may agree less. On whether a dopant can turn positive, negative, both or neither anywhere in the gap, they agree for 19 of the 20 whose stable charges all three give.", "The remaining notes are on the crystal's structure and ground state.", "At its size, the gap in r²SCAN+rVV10 is typically 20 to 40% too narrow, by our tests, and can be under half the real one."]}, "run_times": {"this_property": ["Our DFT code, r²SCAN single point, 2 runs (6 atoms): 4 s (98 k-points) and 9 s (432 k-points) on 4 vCPUs (Intel Xeon).", "Our DFT code, r²SCAN single point with band energies, 4 runs (6 atoms): from 7 s (98 k-points, bands at 8 k-points) to 11 s (98 k-points, bands at 79 k-points) on 4 vCPUs (Intel Xeon), summing to 34 s.", "Our DFT code, HSE06 single point with band energies (6 atoms, 243 k-points, bands at 4 k-points): 47 s on 16 vCPUs (Intel Xeon).", "Our DFT code, r²SCAN DFPT Γ-point phonons, permittivity and Born charges with their ground state (6 atoms, 243 k-points, further k-points of its own for the field's response): 12 s on 16 vCPUs (Intel Xeon).", "pydefect, finite-size charge corrections, 20 runs: 2 to 3 s each on 4 vCPUs, summing to 44 s.", "Its runs, timed or not, include those on the perfect crystal, and any on an element, but not those behind its hull of competing phases."]}}